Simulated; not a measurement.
{"formula": "La12Ni6Sn", "space_group": "Im-3", "property": "Bader charges", "method": {"name": "r²SCAN, with Bader's analysis of the density", "program": "our DFT code", "known_error": "In our tests on over 100 crystals, our DFT code's and VASP's mean charges of an element differed by 0.01 e in the median, and by about 0.3 e at most, in perchlorates, where our DFT code's match a calculation with all the electrons."}, "notes": ["A Bader charge is not an oxidation state: in a salt it's usually smaller, and in an alloy it also counts how the atoms share the space.", "Our own script averages the atoms' charges, and gives any maximum of the density on a bond between two like atoms of a non-metal or metalloid to those atoms.", "Electrons between the atoms, as in an electride, count as an atom's unless the density has a maximum there.", "The values leave out spin–orbit coupling."], "values": {"mean_charges_e": {"La": 0.9, "Ni": -1.39, "Sn": -1.94}, "mean_basin_volumes_Å3": {"La": 28.6, "Ni": 23.0, "Sn": 47.4}, "electrons_outside_the_atoms_per_formula_unit": 0.49}, "structure": {"cell": {"a": 10.232}, "sites": [["La", "24g", 0, 0.1811, 0.3121], ["Ni", "12e", 0.1249, 0, 0.5], ["Sn", "2a", 0, 0, 0]], "relaxed_in": "r²SCAN", "starting_structure": "a calculated one from the Alexandria database"}, "ground_state": {"method": "r²SCAN", "program": "our DFT code", "energy_above_hull_meV_per_atom": 0, "magnetic_order": "none"}, "notes_on_the_results": {"notes": ["The density has maxima away from the nuclei, whose 0.49 electrons per formula unit belong to no atom."]}, "run_times": {"this_property": ["Our DFT code, r²SCAN single point with Bader charges (19 atoms, 6×6×6 k-mesh): 23 s on 16 vCPUs (AMD EPYC)."]}}